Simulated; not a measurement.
{"formula": "Ir2FeAl", "space_group": "P4/mmm", "property": "Mössbauer parameters", "of": {"nucleus": "193Ir"}, "method": {"name": "r²SCAN", "program": "dft", "known_error": "These runs use the DFT code's usual PAW data, as the ground state did."}, "notes": ["The hyperfine field rests on the calculated magnetic order, leaves out its orbital and dipolar parts, which can be as large, and isn't given as a value. It has hardly been tested at this nucleus, and may be several times off.", "Spin–orbit coupling is left out, which can move the gradients at and beside Ir. In our tests it moved some heavy elements' by next to nothing, and Bi's in Bi₂Se₃ by over half.", "The gradients are those of the magnetic state, whose order, uneven filling of the orbitals or slight distortion can give a site a gradient or an asymmetry that the structure's symmetry forbids.", "The remaining notes are on the crystal's structure and ground state.", "r²SCAN puts the magnetic metals Cr, Fe and Co too low in energy beside many of their compounds, so one that has been made can seem unstable, most of all where that element is among its competing phases.", "r²SCAN can give a metal moments that are too large, or that the real one lacks, and can choose the wrong order."], "structure": {"cell": {"a": 2.996, "c": 6.018}, "sites": [["Ir", "2g", 0, 0, 0.2523], ["Fe", "1c", 0.5, 0.5, 0], ["Al", "1d", 0.5, 0.5, 0.5]], "relaxed_in": "r²SCAN", "starting_structure": "a calculated one from the Alexandria database"}, "values": {"sites": {"Ir": {"isomer_shift_mm_per_s": -0.32, "quadrupole_splitting_mm_per_s": 0.21, "Vzz_1e21_V_per_m2": 1.35, "asymmetry": 0, "Vzz_axis": "along c", "contact_hyperfine_field_T": null}}}, "ground_state": {"method": "r²SCAN", "program": "dft", "energy_above_hull_meV_per_atom": 29, "magnetic_order": "ferromagnetic"}, "notes_on_the_results": {"notes": ["The parameters are for atoms at rest. Velocities are for the γ ray of 73 keV. The splitting has the sign of eQVzz, for the ground level's tabulated quadrupole moment Q of +751 mb (Stone, IAEA, INDC(NDS)-0833, 2021).", "At Ir the calculation gives a contact hyperfine field of −86.8 T, counted as positive along the crystal's net spin moment.", "By Löwdin's projections in the DFT code, Ir's d orbitals hold 8.18 electrons, and dxy + dx²−y² − (dxz + dyz)/2 − dz² is 0.00, with z along the axis of Vzz. These counts move charge from anions to cations, so they compare only between sites with like neighbours, and to about 0.03 electron. A positive imbalance makes Vzz more positive, but uneven p orbitals, which aren't counted, often outweigh it.", "The isomer shift is against Ir metal, from the density at the nucleus by a straight line that is fitted to the measured shifts of 7 sites. So few sites make the known error itself unsure, and five of them are complex ions, which we calculated in salts of our own choice.", "The remaining notes are on the crystal's structure and ground state.", "The crystal lies 29 meV per atom above another structure of this formula, one from our own calculations in space group P4/mmm too but with its atoms arranged differently."]}, "run_times": {"this_property": ["r²SCAN single point with electric field gradients (4 atoms, 17,576 k-points, spin-polarised): 1.8 min on 16 vCPUs (Intel Xeon).", "r²SCAN single point with electric field gradients on a coarser k-mesh as a check (4 atoms, 7,056 k-points, spin-polarised): 63 s on 4 vCPUs (Intel Xeon).", "r²SCAN single point (4 atoms, 3,872 k-points, spin-polarised): 1.8 min on 4 vCPUs (Intel Xeon).", "Together these used 40 vCPU-minutes."]}}